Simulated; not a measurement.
{"formula": "Ag8OF6", "space_group": "R-3", "property": "dielectric response", "method": {"name": "r²SCAN perturbation theory, at 0 K", "program": "dft", "known_error": "In our tests against measurements, in r²SCAN, electronic permittivities were typically 5% off (81 crystals)."}, "notes": ["HSE06, or a U, can also open a gap in a crystal that is really a metal, and an insulator's response then doesn't apply to it.", "The remaining notes are on the crystal's structure and ground state.", "r²SCAN puts Cu's and Ag's filled d levels too high, so such a compound's gap is typically 1 to 2 eV too narrow, and can close."], "caution": "Some of these results are doubtful; see the notes after them.", "values": {"static_permittivity": null, "electronic_permittivity": null, "ionic_permittivity": null, "refractive_index": null, "principal_refractive_indices": null, "birefringence": null, "reflectance_below_the_gap": null, "electronic_polarisability_Å3_per_formula_unit": null, "static_permittivity_tensor": null, "electronic_permittivity_tensor": null, "born_charges_e": null, "infrared_active_frequencies_cm-1": null, "permittivity_that_each_adds": null, "other_optical_frequencies_cm-1": null, "highest_polar_longitudinal_frequency_cm-1": null}, "structure": {"cell": {"a": 8.66, "c": 10.352}, "sites": [["Ag", "6c", 0, 0, 0.3573], ["Ag", "18f", 0.014, 0.2067, 0.1382], ["O", "3a", 0, 0, 0], ["F", "18f", 0.0169, 0.2708, 0.6132]], "relaxed_in": "r²SCAN", "starting_structure": "a calculated one from the Alexandria database"}, "ground_state": {"method": "r²SCAN", "program": "dft", "energy_above_hull_meV_per_atom": 32, "magnetic_order": "none"}, "notes_on_the_results": {"notes": ["No permittivity is given. In r²SCAN the crystal has no gap, so it screens a steady field completely.", "The crystal has no gap in r²SCAN, and a separate run found one of 0.72 eV in HSE06."]}}